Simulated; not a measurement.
{"formula": "Mg4In3Sn2", "space_group": "P-1", "property": "plasma frequency and Fermi velocity", "method": {"name": "r²SCAN", "program": "The DFT code and BoltzTraP2 26.3.1", "known_error": "In our tests on 28 metals, its plasma frequencies missed the measured ones by 13% in the median and were mostly too high, most of all in the magnets Fe and FeSn, at 1.7 and 2.6 times the measured."}, "notes": ["BoltzTraP2 interpolated the bands from 11426 irreducible k-points. The sums over the Fermi surface are at 300 K, without spin–orbit coupling. The plasma frequency is Drude's, unscreened. All electrons are taken to have one mean free path λ, which isn't calculated. Correlations that make electrons heavier are left out."], "structure": {"cell": {"a": 4.472, "b": 5.411, "c": 9.919, "alpha": 101.96, "beta": 90.45, "gamma": 114.85}, "sites": [["Mg", "2i", 0.0052, 0.0064, 0.3316], ["Mg", "2i", 0.3347, 0.6664, 0.1117], ["In", "1a", 0, 0, 0], ["In", "2i", 0.3362, 0.6674, 0.4408], ["Sn", "2i", 0.3328, 0.6709, 0.7897]], "relaxed_in": "r²SCAN", "starting_structure": "a calculated one from the Alexandria database"}, "values": {"plasma_frequency_eV": 6.76, "rms_fermi_velocity_1e5_m_per_s": 10.3, "resistivity_times_mean_free_path_1e-16_ohm_m2": 11.8, "lowest_plasma_frequency_eV": 5.98, "highest_plasma_frequency_eV": 7.19, "resistivity_times_mean_free_path_along_best_axis_1e-16_ohm_m2": 10.6, "resistivity_times_mean_free_path_along_worst_axis_1e-16_ohm_m2": 14.7}, "ground_state": {"method": "r²SCAN", "program": "dft", "energy_above_hull_meV_per_atom": 91, "magnetic_order": "none"}, "notes_on_the_results": {"notes": ["The plasma frequency is 7.19 eV at 22° from the normal to the bc plane, 7.05 at 14° from [1−1−1] and 5.98 at 26° from [11−1], with a root mean square of 6.76. On their own k-mesh, these sums have 0.39 states per eV and atom at the Fermi level.", "The resistivity times λ is 10.6 × 10⁻¹⁶ Ω m² at 24° from the normal to the bc plane, 11.0 at 14° from [1−1−1] and 14.7 at 25° from [11−1], with a harmonic mean of 11.8."]}, "run_times": {"this_property": ["r²SCAN single point with band energies, 14 runs (9 atoms, 224 k-points): from 15 s (bands at 320 k-points) to 51 s (bands at 2,285 k-points) on 16 vCPUs (AMD EPYC), summing to 7.8 min.", "BoltzTraP2, band interpolation and Boltzmann transport, 3 runs (9 atoms, 7 bands): from 13 s (217 irreducible k-points) to 18 s (1,446 irreducible k-points) on 4 vCPUs (AMD EPYC), summing to 46 s.", "BoltzTraP2, band interpolation and Boltzmann transport, 2 runs (9 atoms, 7 bands): 35 s (3,962 irreducible k-points) and 7.7 min (11,426 irreducible k-points) on 32 vCPUs (AMD EPYC).", "Together these used 6.5 vCPU-hours."]}}